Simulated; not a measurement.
{"material": "amorphous SiO₂/largely crystalline HfO₂ with an oxide layer of 75% Ti and 25% Ta", "family": "dipole layers between amorphous silica and largely crystalline hafnia", "design": {"dopant": "Ti", "codopant": "Ta", "share": 25}, "added_cations_1e14_per_cm2": {"Ta": 1.81, "Ti": 5.44}, "method": "Learned potentials made this structure. NEP89 quenched the two films, and PET-MAD relaxed them, and then, with every mass set to 25 u, melted the middle of the stack at 5000 K, held it at 3200 K for 4.5 ps, cooled it to 1400 K in 9 ps and then to 100 K, and relaxed it. r²SCAN at 500 eV (PAW, Γ point, dipole correction) then relaxed it for up to 12 steps, towards 0.12 eV/Å. Atoms tagged 0 stayed where the potentials put them, and those tagged 2 moved as one body. The undoped stacks' and crystalline oxides' values were calculated beforehand in the DFT code, with the same PAW files. A threshold shift is the vacuum step of a blank, which is the same stack with a layer of HfO₂, less this stack's.", "check_against_measurements": "This method missed its check: for six elements, differences between mean shifts were 0.32 V off, where 0.25 was allowed and predicting no change gives 0.44. That supports a large change's direction, and not its size. The other quantities are unchecked. Measured with Ti alone, in other stacks: about +0.25 V for 1 nm of its oxide (Maeng et al., Applied Physics Letters 96, 082905, 2010).", "limits": "There is no silicon channel, gate metal or fixed charge, and the layer was put at the interface by hand. The potentials have no explicit long-range electrostatics. PET-MAD's energies favour large dipoles more than r²SCAN's do, so it probably exaggerates differences between layers. The slab's free faces can set its gap. The melt's height is fixed by an assumed volume for each oxide, which the added thickness mostly repeats.", "note": "This is one small glass. Its step scatters from glass to glass by 0.6 to 1.2 V, depending on the layer, so only the mean of many is a prediction. A state's shares are as the DFT code divides it among the atoms, and another division would give other shares.", "zero_of_the_shifts": "The blank only adds HfO₂ to HfO₂, which should shift nothing, yet its vacuum step lies 0.26 ± 0.05 V from that of the stack with no layer, for an unknown cause. So the zero of these shifts is unsure by about that much, and those from the blank were mostly more negative than the measured ones.", "threshold_shift_of_all_cells_V": {"mean": -0.002, "standard_error": 0.066, "cells": 128, "mean_from_the_stack_with_no_layer": 0.263}, "r2SCAN": {"vacuum_step_hafnia_less_silica_eV": -2.257, "slab_gap_eV": 3.034, "highest_filled_state_shares": {"O": 0.96, "Si": 0.02, "Hf": 0.01, "Ta": 0.0, "Ti": 0.0}, "lowest_empty_state_shares": {"O": 0.18, "Si": 0.0, "Hf": 0.03, "Ta": 0.0, "Ti": 0.79}, "threshold_shift_V": 1.231, "largest_force_left_eV_per_angstrom": 0.081, "dopants": {"Ta": {"effective_coordination_number": 4.52, "oxygen_bond_angstrom": 1.909, "share_of_its_oxygens_on_Si": 0.0, "share_of_its_oxygens_on_Hf": 0.9}, "Ti": {"effective_coordination_number": 4.17, "oxygen_bond_angstrom": 1.862, "share_of_its_oxygens_on_Si": 0.18, "share_of_its_oxygens_on_Hf": 0.73}}, "Si_O_Si_bridges": 43, "oxygens_on_one_Si": 10, "O_O_bonds": 0}, "structure_from_the_learned_potentials": {"cell_angstrom": [10.5, 10.5, 29.0], "elements": "O Si O Si O O O O O O Si O Si O O O O Si O Si O O O Si O O Si O O O O Si Si Si O O Si O Si O O O O O O O Si Si Si O Si O Si Si O Si O O O O Si O Si Si O O O O O O Si O O Hf O O O O O O O Hf O O Hf O O Hf Hf Hf Hf O O O O O Hf O O O O O Hf O Hf Hf Hf O Hf O Hf Hf O O O Hf O Hf Hf O O O O Hf O O O O O O Hf O O Hf O O Hf O O Hf Hf O O O O O Ta O O Ti O O O O O O Ti Ti Ti O O O O O Ti Ta O Ti O", "tags": "1000110001011011010110111001100111110001110011100010011110000100000001001121121222111222111222112121122121211221121121122122122221122211211222111111111111111111111111111", "positions_angstrom": [[1.589, 3.427, 9.981], [8.499, 0.38, 6.361], [6.005, 5.307, 7.953], [9.253, 5.872, 6.896], [7.076, 2.349, 11.92], [6.899, 3.853, 9.927], [2.183, 1.842, 8.141], [8.112, 10.235, 7.804], [0.698, 2.908, 6.221], [6.365, 8.881, 9.117], [9.8, 2.844, 7.068], [9.098, 8.213, 10.596], [1.034, 2.041, 9.276], [5.594, 0.103, 7.334], [5.56, 2.355, 14.344], [8.997, 2.402, 13.926], [1.512, 9.627, 7.81], [6.272, 7.637, 10.146], [10.091, 1.973, 8.405], [8.952, 6.808, 9.784], [4.272, 3.982, 9.566], [7.318, 10.379, 5.349], [6.442, 1.014, 9.641], [2.979, 4.081, 10.55], [6.619, 8.3, 11.6], [7.854, 5.862, 6.063], [1.434, 7.113, 6.046], [0.748, 2.967, 15.246], [2.67, 8.207, 9.788], [1.994, 0.681, 5.781], [9.397, 4.352, 7.434], [8.138, 8.963, 11.708], [1.206, 0.404, 11.928], [0.082, 2.759, 13.727], [8.296, 4.689, 12.148], [4.863, 6.893, 10.097], [5.011, 2.874, 6.146], [5.503, 6.865, 5.845], [4.252, 7.87, 5.853], [9.924, 5.696, 10.488], [8.532, 8.859, 13.232], [0.886, 0.922, 10.416], [9.069, 6.907, 8.159], [4.816, 9.271, 5.137], [8.117, 0.023, 11.279], [2.69, 5.669, 10.842], [7.036, 3.925, 11.54], [2.5, 8.381, 8.202], [2.096, 2.129, 6.537], [8.59, 2.023, 6.338], [3.411, 7.123, 10.777], [5.71, 4.23, 5.565], [5.738, 3.947, 8.829], [9.827, 5.225, 12.071], [5.76, 4.557, 12.342], [6.783, 0.922, 11.234], [0.231, 4.018, 12.695], [1.685, 7.072, 7.666], [0.053, 6.23, 5.928], [9.991, 10.393, 6.055], [1.025, 9.971, 6.28], [3.388, 3.293, 11.939], [6.66, 10.376, 8.516], [6.28, 5.552, 6.352], [3.852, 8.416, 7.32], [5.303, 1.534, 5.264], [3.381, 3.003, 6.112], [5.571, 2.79, 7.69], [1.128, 8.597, 5.452], [8.855, 2.538, 16.549], [5.718, 0.02, 5.711], [2.946, 6.941, 5.361], [1.917, 3.917, 17.848], [4.174, 9.638, 12.806], [6.391, 9.242, 22.043], [4.409, 4.854, 17.167], [4.493, 8.012, 19.052], [6.388, 3.995, 22.044], [0.915, 4.876, 20.216], [8.141, 3.669, 23.855], [8.141, 8.92, 23.856], [4.639, 5.109, 22.338], [2.054, 8.794, 17.414], [6.985, 0.254, 19.072], [10.069, 3.097, 20.002], [9.89, 9.243, 22.039], [1.147, 1.227, 23.802], [8.139, 10.358, 22.329], [0.721, 5.799, 18.286], [2.877, 4.154, 19.682], [8.018, 4.599, 17.313], [9.893, 1.268, 21.848], [4.641, 1.227, 23.802], [2.887, 3.996, 22.045], [4.27, 10.076, 14.724], [8.167, 3.81, 20.39], [4.641, 10.357, 22.33], [1.646, 1.073, 17.909], [1.138, 3.667, 23.863], [9.62, 1.454, 18.778], [4.432, 10.293, 20.24], [6.39, 6.519, 21.853], [2.889, 7.773, 23.434], [6.513, 8.546, 17.615], [2.889, 2.52, 23.43], [2.636, 7.888, 19.937], [9.89, 2.522, 23.43], [0.766, 7.653, 19.233], [4.829, 1.034, 15.832], [1.136, 8.92, 23.857], [1.14, 5.108, 22.337], [0.531, 9.789, 18.224], [2.736, 6.126, 18.983], [2.892, 1.273, 21.842], [9.108, 9.151, 18.19], [10.381, 8.282, 13.698], [4.636, 3.667, 23.858], [5.355, 6.707, 17.614], [2.946, 1.074, 19.489], [9.893, 3.992, 22.044], [8.133, 1.23, 23.8], [1.593, 9.979, 20.032], [1.146, 6.48, 23.806], [1.139, 10.359, 22.329], [6.886, 0.962, 16.192], [2.894, 6.523, 21.85], [2.888, 9.247, 22.048], [9.89, 6.519, 21.853], [8.142, 6.479, 23.808], [1.748, 8.346, 14.555], [6.191, 3.68, 19.846], [6.388, 1.27, 21.844], [4.641, 8.917, 23.856], [6.391, 7.771, 23.434], [9.893, 4.101, 18.253], [6.63, 5.261, 18.669], [9.89, 7.775, 23.432], [4.663, 4.963, 20.312], [10.34, 0.34, 16.425], [6.388, 2.522, 23.428], [8.142, 5.109, 22.335], [4.64, 6.476, 23.812], [1.58, 2.498, 20.092], [4.281, 2.631, 19.471], [0.503, 9.517, 12.28], [7.374, 6.471, 9.963], [8.353, 7.899, 16.993], [2.803, 0.24, 12.085], [9.312, 6.369, 17.648], [5.467, 9.742, 18.753], [7.282, 4.125, 15.496], [10.173, 6.492, 12.985], [9.396, 8.234, 15.553], [7.096, 6.419, 16.528], [5.579, 0.254, 12.048], [4.241, 7.365, 16.12], [7.911, 1.258, 17.867], [4.552, 3.631, 13.295], [7.576, 2.468, 15.026], [7.01, 2.817, 18.19], [0.78, 1.509, 13.03], [1.701, 6.0, 16.404], [3.621, 7.835, 12.195], [3.43, 2.44, 16.071], [2.487, 7.712, 16.014], [2.986, 4.25, 16.215], [3.556, 4.653, 14.411], [0.24, 1.961, 16.832], [4.41, 0.299, 17.738]]}, "structure_after_r2SCAN": {"cell_angstrom": [10.5, 10.5, 29.0], "elements": "O Si O Si O O O O O O Si O Si O O O O Si O Si O O O Si O O Si O O O O Si Si Si O O Si O Si O O O O O O O Si Si Si O Si O Si Si O Si O O O O Si O Si Si O O O O O O Si O O Hf O O O O O O O Hf O O Hf O O Hf Hf Hf Hf O O O O O Hf O O O O O Hf O Hf Hf Hf O Hf O Hf Hf O O O Hf O Hf Hf O O O O Hf O O O O O O Hf O O Hf O O Hf O O Hf Hf O O O O O Ta O O Ti O O O O O O Ti Ti Ti O O O O O Ti Ta O Ti O", "tags": "1000110001011011010110111001100111110001110011100010011110000100000001001121121222111222111222112121122121211221121121122122122221122211211222111111111111111111111111111", "positions_angstrom": [[1.598, 3.45, 9.958], [8.499, 0.38, 6.361], [6.005, 5.307, 7.953], [9.253, 5.872, 6.896], [7.11, 2.385, 11.915], [6.93, 3.848, 9.896], [2.183, 1.842, 8.141], [8.112, 10.235, 7.804], [0.698, 2.908, 6.221], [6.364, 8.876, 9.099], [9.8, 2.844, 7.068], [9.067, 8.238, 10.588], [1.034, 2.061, 9.264], [5.594, 0.103, 7.334], [5.604, 2.506, 14.266], [9.077, 2.447, 13.865], [1.512, 9.627, 7.81], [6.264, 7.642, 10.132], [10.091, 1.973, 8.405], [8.945, 6.83, 9.775], [4.284, 3.984, 9.577], [7.318, 10.379, 5.349], [6.488, 1.0, 9.661], [2.98, 4.097, 10.54], [6.573, 8.332, 11.587], [7.854, 5.862, 6.063], [1.434, 7.113, 6.046], [0.797, 3.115, 15.162], [2.674, 8.214, 9.788], [1.994, 0.681, 5.781], [9.397, 4.352, 7.434], [8.112, 8.947, 11.73], [1.221, 0.425, 11.906], [0.158, 2.807, 13.656], [8.342, 4.708, 12.12], [4.863, 6.89, 10.068], [5.011, 2.874, 6.146], [5.503, 6.865, 5.845], [4.252, 7.87, 5.853], [9.951, 5.74, 10.459], [8.508, 8.714, 13.244], [0.878, 0.964, 10.418], [9.069, 6.907, 8.159], [4.816, 9.271, 5.137], [8.118, 0.03, 11.402], [2.689, 5.681, 10.832], [7.075, 3.954, 11.503], [2.5, 8.381, 8.202], [2.096, 2.129, 6.537], [8.59, 2.023, 6.338], [3.422, 7.127, 10.764], [5.71, 4.23, 5.565], [5.738, 3.947, 8.829], [9.876, 5.244, 12.026], [5.794, 4.63, 12.262], [6.799, 0.941, 11.259], [0.293, 4.016, 12.576], [1.685, 7.072, 7.666], [0.053, 6.23, 5.928], [9.991, 10.393, 6.055], [1.025, 9.971, 6.28], [3.392, 3.331, 11.945], [6.66, 10.376, 8.516], [6.28, 5.552, 6.352], [3.852, 8.416, 7.32], [5.303, 1.534, 5.264], [3.381, 3.003, 6.112], [5.571, 2.79, 7.69], [1.128, 8.597, 5.452], [8.87, 2.73, 16.463], [5.718, 0.02, 5.711], [2.946, 6.941, 5.361], [1.911, 4.128, 17.742], [4.195, 9.639, 12.785], [6.371, 9.462, 21.922], [4.4, 5.052, 17.123], [4.533, 8.18, 18.914], [6.369, 4.216, 21.923], [0.897, 5.084, 20.1], [8.122, 3.89, 23.734], [8.121, 9.141, 23.735], [4.619, 5.33, 22.217], [2.134, 8.985, 17.339], [6.98, 0.477, 18.992], [10.06, 3.31, 19.888], [9.87, 9.464, 21.919], [1.128, 1.447, 23.682], [8.12, 10.578, 22.209], [0.716, 6.015, 18.183], [2.872, 4.366, 19.559], [8.035, 4.788, 17.183], [9.873, 1.489, 21.728], [4.622, 1.447, 23.681], [2.868, 4.217, 21.924], [4.264, 10.234, 14.673], [8.15, 4.034, 20.268], [4.622, 10.577, 22.21], [1.656, 1.25, 17.796], [1.118, 3.887, 23.742], [9.619, 1.674, 18.671], [4.377, 10.446, 20.121], [6.37, 6.74, 21.732], [2.87, 7.993, 23.313], [6.544, 8.74, 17.507], [2.87, 2.74, 23.309], [2.663, 8.132, 19.775], [9.871, 2.743, 23.31], [0.76, 7.902, 19.097], [4.853, 1.207, 15.728], [1.116, 9.14, 23.736], [1.12, 5.328, 22.216], [0.547, 9.946, 18.105], [2.701, 6.348, 18.915], [2.873, 1.494, 21.722], [9.097, 9.377, 18.087], [10.415, 8.295, 13.643], [4.616, 3.888, 23.737], [5.408, 6.903, 17.468], [2.933, 1.283, 19.379], [9.874, 4.212, 21.923], [8.113, 1.45, 23.679], [1.56, 10.204, 19.93], [1.126, 6.7, 23.686], [1.119, 10.58, 22.208], [6.92, 1.144, 16.096], [2.875, 6.743, 21.729], [2.869, 9.468, 21.927], [9.87, 6.739, 21.732], [8.122, 6.699, 23.687], [1.821, 8.494, 14.433], [6.179, 3.907, 19.711], [6.369, 1.49, 21.723], [4.622, 9.137, 23.735], [6.371, 7.991, 23.314], [9.891, 4.316, 18.142], [6.644, 5.475, 18.538], [9.871, 7.996, 23.311], [4.654, 5.174, 20.192], [10.337, 0.514, 16.326], [6.368, 2.742, 23.307], [8.122, 5.329, 22.214], [4.621, 6.697, 23.691], [1.565, 2.705, 19.969], [4.268, 2.83, 19.353], [0.424, 9.585, 12.255], [7.374, 6.476, 9.984], [8.395, 8.095, 16.892], [2.806, 0.166, 12.01], [9.291, 6.583, 17.614], [5.492, 9.93, 18.655], [7.334, 4.286, 15.357], [10.255, 6.472, 12.984], [9.586, 8.399, 15.549], [7.141, 6.616, 16.374], [5.568, 0.312, 12.061], [4.282, 7.522, 15.972], [7.919, 1.469, 17.767], [4.571, 3.765, 13.25], [7.617, 2.617, 14.905], [6.996, 3.032, 18.061], [0.897, 1.538, 13.038], [1.705, 6.208, 16.315], [3.648, 7.823, 12.187], [3.481, 2.641, 15.99], [2.533, 7.892, 15.916], [3.006, 4.445, 16.12], [3.595, 4.856, 14.335], [0.26, 2.124, 16.737], [4.455, 0.483, 17.633]]}, "run_times": ["melt and quench of 2 cells with the learned potential PET-MAD, 64 runs (169 atoms): 2,321 to 8,262 s each on 4 vCPUs (AMD EPYC, Intel Xeon).", "r²SCAN relaxation, 128 runs (169 atoms): 108 to 1,834 s each on 16 vCPUs (AMD EPYC, Intel Xeon).", "HSE06 single point, 4 runs (169 atoms): 456 to 996 s each on 16 vCPUs (AMD EPYC, Intel Xeon)."]}